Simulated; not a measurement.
{"formula": "Fe3OF5", "space_group": "Cmmm", "property": "orbital make-up of the electronic states", "method": {"name": "r²SCAN+U (U = 2.5 eV on Fe), with Löwdin's projections of the states", "program": "our DFT code", "known_error": "In our tests on eleven compounds of Cr to Ni, VASP's U, which acts on other orbitals than our DFT code's, gave the d states 1 to 9 points more of the valence edge, in one made the lowest empty state another band's, and moved the d states' centre up by up to 0.4 eV and the anion's p down by up to 0.6 in the five where those were compared, while another choice of orbitals often changes a share by 10 to 60% of itself."}, "notes": ["Our DFT code projects the states on free atoms' orbitals, made orthogonal by Löwdin's method, and our own script averages over energy, so counts and shares are approximate.", "A shell's centre is the mean energy of the middle 80% of its filled states, over all its element's atoms, and its marks are the means around their 10% and 90% points. Its count includes its share of the bonds, so a formally empty shell has one too.", "What a shell has below the lowest energy that is counted, as in the 2s bands of N, O and F, is left out, so its count can be short.", "Energies are from the valence-band top, and states are counted down to −12 eV. A shell may have gaps between its marks, so its centre is a mean and needn't be a level. Weight in a distant band can pull a mark far out, and the centre too.", "The U lowers the filled states of the shell that it acts on and raises the empty ones, so these figures depend on its size.", "The shares of the highest filled and the lowest empty state are means over any states that are degenerate with them. Those within 0.3 eV can differ, since a flatter band nearby can outweigh that state.", "The rest of the states lies in shells that aren't named, such as most elements' outer s, or in no orbital, as between the atoms. Most metals' empty p shells aren't projected on, so their neighbours' counts and shares take in part of that weight.", "The remaining notes are on the crystal's structure and ground state.", "In our tests on five chlorides and bromides, the gap in r²SCAN with a U was up to 1.5 eV too narrow. We have tested no fluoride, whose gap may be several eV too narrow.", "r²SCAN+U can choose the wrong magnetic order, or give one to a crystal that really has none."], "caution": "The crystal's structure or ground state is in some doubt; see the notes after the results.", "values": {"filled_shells": {"Fe 3d": {"electrons_per_atom": 6.0, "centre_eV": -4.69, "lower_mark_eV": -8.4, "upper_mark_eV": -1.1}, "O 2p": {"electrons_per_atom": 5.2, "centre_eV": -3.95, "lower_mark_eV": -7.2, "upper_mark_eV": -2.4}, "F 2p": {"electrons_per_atom": 5.7, "centre_eV": -5.79, "lower_mark_eV": -7.6, "upper_mark_eV": -3.8}}, "shares_within_0.3_eV_of_the_valence_band_top_percent": {"Fe 3d": 95, "F 2p": 5, "the rest": 1}, "shares_within_0.3_eV_of_the_conduction_band_bottom_percent": {"Fe 3d": 89, "O 2p": 7, "F 2p": 2, "the rest": 2}, "shares_of_the_highest_filled_state_percent": {"Fe 3d": 94, "F 2p": 5, "the rest": 1}, "shares_of_the_lowest_empty_state_percent": {"Fe 3d": 91, "O 2p": 4, "F 2p": 3, "the rest": 2}}, "structure": {"cell": {"a": 6.766, "b": 19.919, "c": 3.153}, "sites": [["Fe", "2a", 0, 0, 0], ["Fe", "2c", 0.5, 0, 0.5], ["Fe", "4i", 0, 0.3292, 0], ["Fe", "4j", 0, 0.152, 0.5], ["O", "4i", 0, 0.1006, 0], ["F", "4h", 0.2093, 0, 0.5], ["F", "4i", 0, 0.229, 0], ["F", "4i", 0, 0.4288, 0], ["F", "8q", 0.2094, 0.3292, 0.5]], "relaxed_in": "r²SCAN+U (U = 2.5 eV on Fe)", "starting_structure": "a calculated one from the Alexandria database"}, "ground_state": {"method": "r²SCAN+U", "program": "our DFT code", "energy_above_hull_meV_per_atom": 26, "magnetic_order": "antiferromagnetic"}, "notes_on_the_results": {"notes": ["The remaining notes are on the crystal's structure and ground state.", "Another structure of this formula, one from the Materials Project in space group C2/m, lies 12 meV per atom below the crystal.", "In rougher runs, whose k-points may differ, another magnetic order lies only 1.9 meV per Fe above the one that is given, and has a gap in r²SCAN+U that is about 0.5 eV narrower.", "In its magnetic order, a distortion shifts atoms by up to 0.04 Å, which is averaged out in the structure that is given.", "The electrons with a U may settle in several states, and this is the lowest that a search found in this cell."]}, "run_times": {"this_property": ["Our DFT code, r²SCAN+U single point with density of states (36 atoms, 4×4×4 k-mesh, 9×9×9 k-mesh for the density of states, spin-polarised): 6.1 min on 16 vCPUs (AMD EPYC)."]}}